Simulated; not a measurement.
{"formula": "SnV4Se8", "space_group": "C2/m", "property": "band gap", "method": {"name": "HSE06, without phonons or spin–orbit coupling", "program": "dft", "known_error": "In our tests HSE06 left no gap in two magnets that are measured to have one of about 1 eV or more."}, "notes": ["The calculation keeps the crystal's symmetry, so it could miss a gap that needs orbitals or charges to order, or atoms to pair.", "The remaining notes are on the crystal's structure and ground state.", "Without a U, r²SCAN can turn an insulating sulfide or selenide with moments into a metal, as r²SCAN did GaV₄S₈ in our tests, though most such metals had no gap in HSE06 either.", "r²SCAN can give a metal moments that are too large, or that the real one lacks, and can choose the wrong order."], "structure": {"cell": {"a": 12.325, "b": 7.299, "c": 8.793, "beta": 131.34}, "sites": [["Sn", "2a", 0, 0, 0], ["V", "4h", 0, 0.2872, 0.5], ["V", "4i", 0.2869, 0, 0.5261], ["Se", "4i", 0.0085, 0, 0.3292], ["Se", "4i", 0.451, 0, 0.2399], ["Se", "8j", 0.2279, 0.2482, 0.2807]], "relaxed_in": "r²SCAN", "starting_structure": "a calculated one from the Alexandria database"}, "values": {"band_gap_eV": 0.0}, "ground_state": {"method": "r²SCAN", "program": "dft", "energy_above_hull_meV_per_atom": 26, "band_gap_eV": 0.0, "band_gap_with_spin_orbit_eV": 0.0, "magnetic_order": "antiferromagnetic"}, "notes_on_the_results": {"notes": ["The remaining notes are on the crystal's structure and ground state.", "Another structure of this formula, one built by analogy with a form of GeV₄Se₈, in space group F-43m, lies 19 meV per atom below the crystal."]}, "run_times": {"this_property": ["HSE06 single point with band energies, 2 runs (26 atoms, 30 k-points, bands at 10 k-points, spin-polarised): 4.8 to 11 min each on 32 vCPUs (Intel Xeon).", "PBEsol+U single point, 7 runs (26 atoms, 4 k-points, spin-polarised): 19 to 29 s each on 4 vCPUs (Intel Xeon), summing to 2.8 min.", "PBEsol+U search for the lowest filling of the orbitals (26 atoms, 4 k-points, spin-polarised, light settings): 13 min on 4 vCPUs (Intel Xeon).", "Together these used 9.4 vCPU-hours."]}}